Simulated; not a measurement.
{"series": "Responses to fields and strains: GaN with n Mg on cation sites and n Ti on cation sites, in a cell of 48 formula units, as a film at +2% strain", "what_changes": "the number n", "about": "These values are gathered from the members' own records, and the series may have further members that aren't given here. A pair of members is compared in the methods that have both. The methods disagree on it if two put it in opposite orders, each by more than any stated margin, and it's otherwise too close to tell if one is within that margin. Signs are counted likewise. A percentage is null where the mean size is within the margin. Agreement between methods doesn't show that they're right.", "quantities": [{"quantity": "the wurtzite phase's static permittivity along c", "methods_and_checks": ["DFT, for one domain at 0 K, from structures that the learned potential PET-MAD proposed. Each functional has its own relaxations. Against measurements, the static permittivity of stress-free cells in r²SCAN+rVV10 had errors of +0 to +1% (2 values) in GaN."], "members": [{"member": "n = 0 (Ga48N48)", "r²SCAN+rVV10": 10.78, "r²SCAN": 10.85, "PBEsol": 11.48, "LDA": 10.97}, {"member": "n = 4 (Ga40Mg4Ti4N48)", "r²SCAN+rVV10": 12.38, "r²SCAN": 12.45, "PBEsol": 13.29, "LDA": 12.83}, {"member": "n = 8 (Ga32Mg8Ti8N48)", "r²SCAN+rVV10": 13.26, "r²SCAN": 13.32, "PBEsol": 14.29, "LDA": 13.86}], "agreement": {"margin": 0.05, "all methods": {"on_each_member's_sign": {"agree": 3, "disagree": 0}, "on_each_pair's_order": {"agree": 3, "disagree": 0}}, "r²SCAN against r²SCAN+rVV10": {"on_each_member's_sign": {"agree": 3, "disagree": 0}, "on_each_pair's_order": {"agree": 3, "disagree": 0}, "mean_difference": 0.0667, "mean_absolute_difference_as_percent_of_the_mean_size": 0.5, "mean_absolute_difference_in_changes_between_members_as_percent_of_their_mean_size": 0.4}, "PBEsol against r²SCAN+rVV10": {"on_each_member's_sign": {"agree": 3, "disagree": 0}, "on_each_pair's_order": {"agree": 3, "disagree": 0}, "mean_difference": 0.88, "mean_absolute_difference_as_percent_of_the_mean_size": 7.2, "mean_absolute_difference_in_changes_between_members_as_percent_of_their_mean_size": 13.3}, "LDA against r²SCAN+rVV10": {"on_each_member's_sign": {"agree": 3, "disagree": 0}, "on_each_pair's_order": {"agree": 3, "disagree": 0}, "mean_difference": 0.413, "mean_absolute_difference_as_percent_of_the_mean_size": 3.4, "mean_absolute_difference_in_changes_between_members_as_percent_of_their_mean_size": 16.5}}}, {"quantity": "the wurtzite phase's e33, in C/m²", "methods_and_checks": ["DFT, for one domain at 0 K, from structures that the learned potential PET-MAD proposed. Each functional has its own relaxations. This quantity wasn't checked against measurements in GaN."], "members": [{"member": "n = 0 (Ga48N48)", "r²SCAN+rVV10": 1.02, "r²SCAN": 0.96, "PBEsol": 0.97, "LDA": 1.03}, {"member": "n = 4 (Ga40Mg4Ti4N48)", "r²SCAN+rVV10": 1.35, "r²SCAN": 1.27, "PBEsol": 1.33, "LDA": 1.41}, {"member": "n = 8 (Ga32Mg8Ti8N48)", "r²SCAN+rVV10": 1.64, "r²SCAN": 1.54, "PBEsol": 1.63, "LDA": 1.73}], "agreement": {"margin": 0.015, "all methods": {"on_each_member's_sign": {"agree": 3, "disagree": 0}, "on_each_pair's_order": {"agree": 3, "disagree": 0}}, "r²SCAN against r²SCAN+rVV10": {"on_each_member's_sign": {"agree": 3, "disagree": 0}, "on_each_pair's_order": {"agree": 3, "disagree": 0}, "mean_difference": -0.08, "mean_absolute_difference_as_percent_of_the_mean_size": 6.0, "mean_absolute_difference_in_changes_between_members_as_percent_of_their_mean_size": 6.5}, "PBEsol against r²SCAN+rVV10": {"on_each_member's_sign": {"agree": 3, "disagree": 0}, "on_each_pair's_order": {"agree": 3, "disagree": 0}, "mean_difference": -0.0267, "mean_absolute_difference_as_percent_of_the_mean_size": 2.0, "mean_absolute_difference_in_changes_between_members_as_percent_of_their_mean_size": 6.5}, "LDA against r²SCAN+rVV10": {"on_each_member's_sign": {"agree": 3, "disagree": 0}, "on_each_pair's_order": {"agree": 3, "disagree": 0}, "mean_difference": 0.0533, "mean_absolute_difference_as_percent_of_the_mean_size": 4.0, "mean_absolute_difference_in_changes_between_members_as_percent_of_their_mean_size": 12.9}}}, {"quantity": "the wurtzite phase's d33 with its plane clamped, in pm/V", "methods_and_checks": ["DFT, for one domain at 0 K, from structures that the learned potential PET-MAD proposed. Each functional has its own relaxations. This quantity wasn't checked against measurements in GaN."], "members": [{"member": "n = 0 (Ga48N48)", "r²SCAN+rVV10": 2.81, "r²SCAN": 2.67, "PBEsol": 2.85, "LDA": 2.82}, {"member": "n = 4 (Ga40Mg4Ti4N48)", "r²SCAN+rVV10": 4.51, "r²SCAN": 4.25, "PBEsol": 4.71, "LDA": 4.71}, {"member": "n = 8 (Ga32Mg8Ti8N48)", "r²SCAN+rVV10": 6.67, "r²SCAN": 6.26, "PBEsol": 7.06, "LDA": 7.15}], "agreement": {"margin": 0.05, "all methods": {"on_each_member's_sign": {"agree": 3, "disagree": 0}, "on_each_pair's_order": {"agree": 3, "disagree": 0}}, "r²SCAN against r²SCAN+rVV10": {"on_each_member's_sign": {"agree": 3, "disagree": 0}, "on_each_pair's_order": {"agree": 3, "disagree": 0}, "mean_difference": -0.27, "mean_absolute_difference_as_percent_of_the_mean_size": 5.8, "mean_absolute_difference_in_changes_between_members_as_percent_of_their_mean_size": 7.0}, "PBEsol against r²SCAN+rVV10": {"on_each_member's_sign": {"agree": 3, "disagree": 0}, "on_each_pair's_order": {"agree": 3, "disagree": 0}, "mean_difference": 0.21, "mean_absolute_difference_as_percent_of_the_mean_size": 4.5, "mean_absolute_difference_in_changes_between_members_as_percent_of_their_mean_size": 9.1}, "LDA against r²SCAN+rVV10": {"on_each_member's_sign": {"agree": 3, "disagree": 0}, "on_each_pair's_order": {"agree": 3, "disagree": 0}, "mean_difference": 0.23, "mean_absolute_difference_as_percent_of_the_mean_size": 4.9, "mean_absolute_difference_in_changes_between_members_as_percent_of_their_mean_size": 12.2}}}, {"quantity": "the wurtzite phase's thickness coupling kt², in %", "methods_and_checks": ["DFT, for one domain at 0 K, from structures that the learned potential PET-MAD proposed. Each functional has its own relaxations. This quantity wasn't checked against measurements in GaN."], "members": [{"member": "n = 0 (Ga48N48)", "r²SCAN+rVV10": 2.9, "r²SCAN": 2.6, "PBEsol": 2.7, "LDA": 2.9}, {"member": "n = 4 (Ga40Mg4Ti4N48)", "r²SCAN+rVV10": 5.3, "r²SCAN": 4.7, "PBEsol": 5.0, "LDA": 5.5}, {"member": "n = 8 (Ga32Mg8Ti8N48)", "r²SCAN+rVV10": 8.5, "r²SCAN": 7.6, "PBEsol": 8.3, "LDA": 9.2}], "agreement": {"margin": 0.15, "all methods": {"on_each_member's_sign": {"agree": 3, "disagree": 0}, "on_each_pair's_order": {"agree": 3, "disagree": 0}}, "r²SCAN against r²SCAN+rVV10": {"on_each_member's_sign": {"agree": 3, "disagree": 0}, "on_each_pair's_order": {"agree": 3, "disagree": 0}, "mean_difference": -0.6, "mean_absolute_difference_as_percent_of_the_mean_size": 10.8, "mean_absolute_difference_in_changes_between_members_as_percent_of_their_mean_size": 10.7}, "PBEsol against r²SCAN+rVV10": {"on_each_member's_sign": {"agree": 3, "disagree": 0}, "on_each_pair's_order": {"agree": 3, "disagree": 0}, "mean_difference": -0.233, "mean_absolute_difference_as_percent_of_the_mean_size": 4.2, "mean_absolute_difference_in_changes_between_members_as_percent_of_their_mean_size": 1.8}, "LDA against r²SCAN+rVV10": {"on_each_member's_sign": {"agree": 3, "disagree": 0}, "on_each_pair's_order": {"agree": 3, "disagree": 0}, "mean_difference": 0.3, "mean_absolute_difference_as_percent_of_the_mean_size": 5.4, "mean_absolute_difference_in_changes_between_members_as_percent_of_their_mean_size": 12.5}}}, {"quantity": "the wurtzite phase's C33, in GPa", "methods_and_checks": ["DFT, for one domain at 0 K, from structures that the learned potential PET-MAD proposed. Each functional has its own relaxations. Against measurements, the stiffness of stress-free cells in r²SCAN+rVV10 had errors of −2 to +5% (5 values) in GaN."], "members": [{"member": "n = 0 (Ga48N48)", "r²SCAN+rVV10": 362.0, "r²SCAN": 359.0, "PBEsol": 343.0, "LDA": 367.0}, {"member": "n = 4 (Ga40Mg4Ti4N48)", "r²SCAN+rVV10": 299.0, "r²SCAN": 298.0, "PBEsol": 282.0, "LDA": 300.0}, {"member": "n = 8 (Ga32Mg8Ti8N48)", "r²SCAN+rVV10": 245.0, "r²SCAN": 246.0, "PBEsol": 230.0, "LDA": 243.0}], "agreement": {"margin": 1.5, "all methods": {"on_each_member's_sign": {"agree": 3, "disagree": 0}, "on_each_pair's_order": {"agree": 3, "disagree": 0}}, "r²SCAN against r²SCAN+rVV10": {"on_each_member's_sign": {"agree": 3, "disagree": 0}, "on_each_pair's_order": {"agree": 3, "disagree": 0}, "mean_difference": -1.0, "mean_absolute_difference_as_percent_of_the_mean_size": 0.6, "mean_absolute_difference_in_changes_between_members_as_percent_of_their_mean_size": 3.4}, "PBEsol against r²SCAN+rVV10": {"on_each_member's_sign": {"agree": 3, "disagree": 0}, "on_each_pair's_order": {"agree": 3, "disagree": 0}, "mean_difference": -17.0, "mean_absolute_difference_as_percent_of_the_mean_size": 5.6, "mean_absolute_difference_in_changes_between_members_as_percent_of_their_mean_size": 3.4}, "LDA against r²SCAN+rVV10": {"on_each_member's_sign": {"agree": 3, "disagree": 0}, "on_each_pair's_order": {"agree": 3, "disagree": 0}, "mean_difference": 1.33, "mean_absolute_difference_as_percent_of_the_mean_size": 0.9, "mean_absolute_difference_in_changes_between_members_as_percent_of_their_mean_size": 6.0}}}]}